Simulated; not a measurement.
{"formula": "Hf3Zr3FeSn2", "space_group": "P-62m", "property": "altermagnetism and spin splitting", "method": {"name": "r²SCAN", "program": "dft", "known_error": "Its classing of a given order agreed with a second analysis for all 137 antiferromagnets in our tests, so it is as sure as the calculated order and structure."}, "notes": ["The values leave out spin–orbit coupling.", "The remaining notes are on the crystal's structure and ground state.", "r²SCAN puts the magnetic metals Cr, Fe and Co too low in energy beside many of their compounds, so one that has been made can seem unstable, most of all where that element is among its competing phases.", "r²SCAN can give a metal moments that are too large, or that the real one lacks, and can choose the wrong order."], "caution": "The crystal's structure or ground state is in some doubt; see the notes after the results.", "structure": {"cell": {"a": 7.891, "c": 3.537}, "sites": [["Hf", "3f", 0.2393, 0, 0], ["Zr", "3g", 0.6069, 0, 0.5], ["Fe", "1b", 0, 0, 0.5], ["Sn", "2c", "1/3", "2/3", 0]], "relaxed_in": "r²SCAN", "starting_structure": "a calculated one from the Open Quantum Materials Database"}, "values": {"is_altermagnet": false, "largest_spin_moment_within_a_sphere_μB": 1.63}, "ground_state": {"method": "r²SCAN", "program": "dft", "energy_above_hull_meV_per_atom": 25, "magnetic_order": "antiferromagnetic"}, "notes_on_the_results": {"notes": ["In the calculated order, spins are parallel out to 7.07 Å, and opposed in 2/3 of the Fe–Fe pairs at 7.89 Å and in 2/3 at 8.65 Å. The real crystal's pattern can be another.", "It isn't an altermagnet, since a translation takes one spin's atoms to the other's, which makes the two spins' bands the same at every k-point. None of the orders that were searched is one.", "The remaining notes are on the crystal's structure and ground state.", "In its magnetic order, a distortion strains the crystal by up to 0.5% and shifts atoms by up to 0.09 Å, which is averaged out in the structure that is given."]}}